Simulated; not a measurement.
{"formula": "K2EuSiSe5", "space_group": "P2_1/c", "property": "magnetic ground state among collinear orders", "method": {"name": "r²SCAN+rVV10", "program": "dft", "known_error": "On compounds whose moments are Eu's in our tests, it told rightly whether a magnet has a net moment or is an antiferromagnet in 40 of 65, gave a net moment to 25 of the 51 antiferromagnets, and gave moments to all 6 that have no magnetic order. Its competing phases and elements may have used any of our builds. Put on one zero, their energies agreed within 0.13 meV per atom in nine of ten, but about one magnetic run in fifty ended in another state."}, "notes": ["The moments are spins alone, and a site's is that within a sphere whose radius is about 0.4 of its atom's shortest bond.", "r²SCAN can make the volume of a compound of divalent Eu 5% too small.", "r²SCAN puts europium's filled 4f states too high, so the real gap may be much wider than r²SCAN's."], "caution": "Some of these results are doubtful; see the notes after them.", "values": {"magnetic_order": "ferromagnetic", "kind_of_order_is_decided_in_this_method": false, "net_moment_μB_per_formula_unit": 7.0, "magnetisation_T": 0.33, "site_moments_μB": {"Eu": 6.83}, "list_of_orders": [{"order": "parallel spins", "energy_meV_per_magnetic_atom": 0}, {"order": "spins opposed in none of the Eu–Eu pairs at 4.43 Å, none at 4.86 Å and all at 11.62 Å", "energy_meV_per_magnetic_atom": 0.0}, {"order": "spins opposed in none of the Eu–Eu pairs at 4.43 Å, all at 4.86 Å and none at 11.62 Å", "energy_meV_per_magnetic_atom": 0.2}, {"order": "spins opposed in none of the Eu–Eu pairs at 4.43 Å, all at 4.86 Å and all at 11.62 Å", "energy_meV_per_magnetic_atom": 0.2}, {"order": "spins opposed in all of the Eu–Eu pairs at 4.43 Å, none at 4.86 Å and none at 11.62 Å", "energy_meV_per_magnetic_atom": 0.8}]}, "structure": {"cell": {"a": 11.621, "b": 9.776, "c": 8.822, "beta": 91.28}, "sites": [["K", "4e", 0.0535, 0.1985, 0.0364], ["K", "4e", 0.196, 0.5555, 0.8681], ["Eu", "4e", 0.4855, 0.2308, 0.1004], ["Si", "4e", 0.2525, 0.02, 0.792], ["Se", "4e", 0.0739, 0.5141, 0.1941], ["Se", "4e", 0.2466, 0.6293, 0.496], ["Se", "4e", 0.2868, 0.2406, 0.8531], ["Se", "4e", 0.3997, 0.5393, 0.1376], ["Se", "4e", 0.4151, 0.5629, 0.6652]], "relaxed_in": "r²SCAN+rVV10", "starting_structure": "a measured one from the Crystallography Open Database"}, "ground_state": {"method": "r²SCAN+rVV10", "program": "dft", "energy_above_hull_meV_per_atom": 21}, "notes_on_the_results": {"notes": ["By their coarse meshes of k-points, the list's energies can be several meV off.", "The lowest orders that were compared lie within 1 meV per magnetic atom of each other, so in this method the crystal would order only below about 10 K, if at all, unless other pairs of spins couple more strongly.", "The magnetic order is undecided, since the lowest states are too close to rank with confidence. One of them has opposed spins and no net moment, and the values are for another.", "This is the lowest state found from 13 collinear starts. The list's distances and energies, per Eu, are from rougher runs with fewer k-points, on the structure relaxed from parallel spins. The list leaves out further states, from +0.4 up."]}}